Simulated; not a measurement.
{"formula": "Sr2MgAu4Ge3", "space_group": "P-4m2", "property": "Bader charges", "method": {"name": "r²SCAN, with Bader's analysis of the density", "program": "our DFT code", "known_error": "In our tests on over 100 crystals, our DFT code's and VASP's mean charges of an element differed by 0.01 e in the median, and by about 0.3 e at most, in perchlorates, where our DFT code's match a calculation with all the electrons."}, "notes": ["Sites are numbered by element in the order of the structure's list, and are given only where an element's atoms differ by 0.05 e or more.", "A Bader charge is not an oxidation state: in a salt it's usually smaller, and in an alloy it also counts how the atoms share the space.", "Our own script averages the atoms' charges, and gives any maximum of the density on a bond between two like atoms of a non-metal or metalloid to those atoms.", "Electrons between the atoms, as in an electride, count as an atom's unless the density has a maximum there.", "The values leave out spin–orbit coupling."], "structure": {"cell": {"a": 4.456, "c": 10.938}, "sites": [["Sr", "2g", 0, 0.5, 0.2615], ["Mg", "1a", 0, 0, 0], ["Au", "1c", 0.5, 0.5, 0.5], ["Au", "1d", 0, 0, 0.5], ["Au", "2g", 0, 0.5, 0.8637], ["Ge", "1b", 0.5, 0.5, 0], ["Ge", "2g", 0, 0.5, 0.6307]], "relaxed_in": "r²SCAN", "starting_structure": "a calculated one from the Alexandria database"}, "values": {"mean_charges_e": {"Sr": 1.43, "Mg": 1.54, "Au": -1.09, "Ge": -0.02}, "charges_of_unlike_sites_e": {"Au1": -0.68, "Au2": -0.68, "Au3": -1.49, "Ge1": -0.19, "Ge2": 0.06}, "mean_basin_volumes_Å3": {"Sr": 19.0, "Mg": 6.8, "Au": 28.0, "Ge": 20.2}}, "ground_state": {"method": "r²SCAN", "program": "our DFT code", "energy_above_hull_meV_per_atom": 26, "magnetic_order": "none"}, "run_times": {"this_property": ["Our DFT code, r²SCAN single point with Bader charges (10 atoms, 384 k-points): 37 s on 4 vCPUs (AMD EPYC)."]}}